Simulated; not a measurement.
{"formula": "BaIn2Si3O10", "space_group": "P2_1/m", "property": "refractive index and optical absorption", "method": {"name": "r²SCAN by independent particles, moved to HSE06's gap, without excitons, local fields, phonons or spin–orbit coupling", "program": "dft", "known_error": "In our tests on 54 crystals with direct gaps over 1.2 eV, it missed the refractive index measured below the gap by 3% on average, while Abbe numbers were about a quarter too high, and absorption near the edge was often only half the measured."}, "notes": ["The remaining notes are on the crystal's structure and ground state.", "The gap in r²SCAN is typically 20 to 30% too narrow, by our tests."], "values": {"refractive_index_at_long_wavelengths": 1.74, "electronic_permittivity": 3.02, "refractive_index_at_589_nm": 1.76, "birefringence_at_long_wavelengths": 0.008, "birefringence_at_589_nm": 0.009, "abbe_number": 56, "onset_of_direct_absorption_at_1_per_μm_eV": 5.29, "onset_above_band_gap_eV": 0.38, "onset_of_direct_absorption_at_10_per_μm_eV": 6.3, "direct_absorption_at_589_nm_per_μm": 0, "efficiency_of_an_ideal_solar_cell_0.5_μm_thick_by_direct_absorption_percent": 0.0}, "structure": {"cell": {"a": 5.34, "b": 11.995, "c": 6.651, "beta": 106.5}, "sites": [["Ba", "2e", 0.2442, 0.25, 0.4781], ["In", "4f", 0.1569, 0.6, 0.1785], ["Si", "2e", 0.423, 0.25, 0.0115], ["Si", "4f", 0.3005, 0.5569, 0.709], ["O", "2e", 0.122, 0.25, 0.8686], ["O", "2e", 0.6387, 0.25, 0.8828], ["O", "4f", 0.0952, 0.5475, 0.8535], ["O", "4f", 0.1493, 0.6177, 0.4921], ["O", "4f", 0.4399, 0.0592, 0.6918], ["O", "4f", 0.4612, 0.1419, 0.1651]], "relaxed_in": "r²SCAN", "starting_structure": "a guess, made by putting other elements into another crystal's structure, and relaxing or resizing it with learned potentials"}, "ground_state": {"method": "r²SCAN", "program": "dft", "energy_above_hull_meV_per_atom": 0, "magnetic_order": "none"}, "notes_on_the_results": {"notes": ["Every transition is moved up by 1.09 eV, which makes the least direct gap 4.94 eV, as in HSE06. The band gap in HSE06 is 4.91 eV, and without phonons nothing is absorbed between the two.", "The transition across r²SCAN's least direct gap, at Γ, is forbidden or nearly so: its Kane energy 2|p|²/m is under 0.01 eV. The first transition at that point whose mean Kane energy is 1 eV or more lies 1.18 eV higher.", "Direct absorption that is under 1 per μm, but can still matter in a thick piece, begins at the least direct gap of 4.94 eV.", "Some polarisation reaches 1 per μm at 5.10 eV, and at 5.59 eV all of them do, a spread of 0.49 eV. The first polarisation lies along b and the last at 49° from c, 90° apart.", "Up to 12 eV, the mean ε₂, smoothed by 0.1 eV, has a peak of 3.2 at 10.7 eV.", "The onsets share the error of HSE06's gap. In our tests on crystals other than halides to which it gave 4 to 6 eV, HSE06 missed 14 measured band gaps by 0.4 eV on average, nearly always too narrow, and 28 edges of absorption by as much, either way."]}, "run_times": {"this_property": ["HSE06 single point with band energies (32 atoms, 12 k-points, bands at 7 k-points): 36 s on 16 vCPUs (AMD EPYC).", "r²SCAN single point with independent-particle optics, 2 runs (32 atoms, 48 k-points): 15 s (1 k-point for the optics, 64 empty bands) and 6.9 min (101 empty bands, k·p interpolation between the k-points) on 16 vCPUs (AMD EPYC).", "Together these used 2.1 vCPU-hours."]}}